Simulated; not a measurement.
{"fragment": "SiCl3F", "formula": "SiCl3F", "face": "δ-Ni₂Si(100)", "about": "Part of a network of reactions for the thermal atomic layer deposition of Ni2Si on itself. The slab was cut from the crystal at rev-vdW-DF2's lattice (a = 5.016, b = 3.715, c = 7.040 Å), and is 6.9 Å thick, with its lowest 44% of atoms held and Ni outermost. In rev-vdW-DF2 it had the lowest surface energy, by only 1 to 3%, of 57 endings of 9 low-index faces that aren't polar, each in its smallest cell, at chemical potentials midway between those of the film's equilibria with its two neighbouring solids. In rev-vdW-DF2's tests of this slab with Cl, CO and an adatom, a finer k-mesh than the energies' moved an energy of adsorption by up to 0.007 eV (0.5%), a wider cell (where the site was the same) by 0.009 eV (0.7%), and more held layers by 0.07 eV (5.0%), where the percentages are of those energies' mean size. The film is taken to be this form of the crystal, though it may grow in another, or be amorphous.", "method": "Plane-wave PAW DFT. rev-vdW-DF2 made the structures and vibrations, from starts that learned potentials proposed, and r²SCAN+rVV10, optB88-vdW and RPBE are single points on those structures. optB88-vdW is close kin to rev-vdW-DF2, so their agreement shows little, and RPBE has no dispersion, so it binds large fragments too weakly. A star marks what is adsorbed. Each fragment is alone in its cell on a clean face, where a film that grows is crowded and rough. Energies are electronic, with no zero-point energy unless they say so. The slab is Ni48Si24, with its lowest 32 atoms held, in a cell of 1.05 nm² by 25 Å, with a dipole correction. Its k-mesh is 2×2 shifted for structures and 3×3 for energies, which are extrapolated from a Gaussian smearing of 0.2 eV. Each energy had a search for lower electronic states. rev-vdW-DF2's also tested for a magnet, and the other methods have spin only where it found one. Free molecules and solids were relaxed in rev-vdW-DF2 too, in cells and meshes of their own, and each method has one cutoff for them and the slab. Atoms count as bonded within 1.22 times the sum of their covalent radii plus 0.1 Å, and hollows of different stacking aren't told apart. Wavenumbers are with the slab held still, so by the reduced mass the stretch of a bond to one of its atoms is too low, by up to about half where that atom is much the lighter.", "search": "The learned potential PET-MAD relaxed 112 starts, which were made by bringing the free molecule down onto the face, so a form that lies behind a barrier isn't among them. It then tried 96 changes to the lowest. Another learned potential relaxed 144 more starts. DFT relaxed 5 of the proposed structures.", "known_errors": ["Against 9 binding energies of H, O and small molecules on Ru, Rh and Ir, derived from measurements, the mean absolute error was 0.33 eV (29% of the mean size) in rev-vdW-DF2, 0.49 (43%) in r²SCAN+rVV10, 0.33 (29%) in optB88-vdW and 0.29 (25%) in RPBE. In rev-vdW-DF2, all of them were too strong. RPBE's error is mostly that of NH₃ and two alkanes, which it binds too weakly or not at all. In rev-vdW-DF2, 7 differences between them of over 0.2 eV (0.61 on average) were 25% off, and 100% had the right sign. So rev-vdW-DF2 missed our pass mark (0.2 eV and 25%, with differences under 50% off and 85% right in sign). Trends between faces are barely tested. No measured case had a halogen, a precursor or a large ligand, or was on Mo or a compound.", "A random 75 early fragments were searched again, about three times as hard and from another seed. In rev-vdW-DF2 that found a state over 0.1 eV lower (3% of a mean formation energy) in 6 of them, by at most 0.8 eV. The larger ones among them had had about 50 to 65 starts on PET-MAD, where later ones have 112."], "adsorption_energy_eV": {"reaction": "SiCl3F(g) → SiCl3F*", "rev-vdW-DF2": -0.89, "r²SCAN+rVV10": -1.09, "optB88-vdW": -0.93, "RPBE": 0.12, "range": "1.21 eV, 160% of their mean size (0.20 eV without RPBE)", "signs": "differ, but only by RPBE's"}, "formation_energy_eV": {"reaction": "HF(g) + SiH4(g) + 3 HCl(g) → SiCl3F* + 4 H2(g)", "rev-vdW-DF2": -4.52, "r²SCAN+rVV10": -4.95, "optB88-vdW": -4.69, "RPBE": -3.09, "range": "1.86 eV, 43% of their mean size (0.43 eV without RPBE)", "signs": "agree"}, "desorption": {"about": "Whole, by detailed balance with an ideal gas, assuming that every collision sticks with no barrier, on 15 sites a nm². It may react sooner. The adsorbate's atoms vibrate harmonically on a rigid slab, with imaginary modes and those under 50 cm⁻¹ raised to that, which understates the entropy of what is loosely bound.", "°C": [200, 300, 400], "rev-vdW-DF2_zero_point_change_on_adsorbing_eV": 0.02, "free_energy_of_adsorption_at_10_Pa_eV": {"rev-vdW-DF2": [0.39, 0.64, 0.89], "r²SCAN+rVV10": [0.19, 0.44, 0.69], "optB88-vdW": [0.35, 0.6, 0.85]}, "log10_rate_constant_per_s": {"rev-vdW-DF2": [8.0, 9.4, 10.4], "r²SCAN+rVV10": [5.8, 7.6, 8.9], "optB88-vdW": [7.5, 9.1, 10.1], "range": [2.2, 1.8, 1.5]}, "unbound_at_this_structure_or_too_weakly_bound_for_a_rate_in": ["RPBE"]}, "in_rev-vdW-DF2": {"bonded": "Cl to 1 Ni (×2)", "bonds_to_the_slab_Å": {"Cl3–Ni(s)": [2.35], "Cl5–Ni(s)": [2.35]}, "own_bonds_Å": {"F1–Si2": 1.59, "Si2–Cl3": 2.06, "Si2–Cl4": 2.01, "Si2–Cl5": 2.06}, "bader_charge_e": -0.01, "bader_charges_e": {"F1": -0.83, "Si2": 2.96, "Cl3": -0.71, "Cl4": -0.72, "Cl5": -0.71}, "work_function_eV": {"clean": 4.95, "with_it": 4.43}, "d_band_centre_of_the_bonded_atoms_when_clean_eV": -1.34, "largest_move_of_a_slab_atom_Å": 0.14, "wavenumbers_cm-1": "35 38 47 61 111 111 154 170 220 251 253 400 541 601 897", "poses_and_their_eV_above_it_on_the_structures_mesh": [["Cl to 1 Ni (×2)", 0.0], ["Cl to 1 Ni (×2)", 0.04], ["Cl to 1 Ni (×2)", 0.09], ["Cl to 1 Ni", 0.26], ["Cl to 1 Ni", 0.29]], "structure_Å": "F1 0.00 0.00 4.64; Si2 -0.09 -0.09 3.06; Cl3 1.81 -0.54 2.40; Cl4 -1.41 -1.49 2.50; Cl5 -0.64 1.78 2.40; Ni(s) 1.87 -0.67 0.06; Ni(s) -0.77 1.83 0.06"}, "run_times": ["a search for a fragment's poses with the learned potential PET-MAD (77 atoms): 465 s on 16 vCPUs (Intel Xeon).", "relaxations with a learned potential, and not DFT (77 atoms): 13 s on one shared H100.", "rev-vdW-DF2 relaxation of a slab, 6 runs (72 to 77 atoms): 23 to 202 s each on 16 vCPUs (AMD EPYC, Intel Xeon).", "rev-vdW-DF2 single point on a slab, with a search for lower electronic states, 3 runs (72 to 77 atoms): 17 to 362 s each on 16 vCPUs (AMD EPYC).", "r²SCAN+rVV10 single point on a slab, with a search for lower electronic states, 2 runs (72 to 77 atoms): 100 to 161 s each on 16 vCPUs (AMD EPYC).", "optB88-vdW single point on a slab, with a search for lower electronic states, 2 runs (72 to 77 atoms): 37 to 53 s each on 16 vCPUs (AMD EPYC).", "RPBE single point on a slab, with a search for lower electronic states, 2 runs (72 to 77 atoms): 30 to 40 s each on 16 vCPUs (AMD EPYC).", "rev-vdW-DF2 force constants of an adsorbate by finite differences in the DFT code (77 atoms): 447 s on 16 vCPUs (AMD EPYC)."]}